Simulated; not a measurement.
{"layers_of": "C", "formula": "C", "series": "Only the coverage changes.", "face": "Ir(100)", "about": "Part of a network of reactions for the thermal atomic layer deposition of Ir on itself. The slab was cut from the crystal at rev-vdW-DF2's lattice (a = 3.859 Å), and is 7.7 Å thick, with its lowest 60% of atoms held. In rev-vdW-DF2 its surface energy is 22% above that of the lowest face that was tried, (111). In rev-vdW-DF2's tests of this slab with Cl, CO and an adatom, a finer k-mesh than the energies' moved an energy of adsorption by up to 0.009 eV (0.5%), a wider cell (where the site was the same) by 0.02 eV (0.9%), and more held layers by 0.06 eV (3.3%), where the percentages are of those energies' mean size. This face is as it was cut. A real clean Ir(100) takes on a denser, nearly hexagonal top layer, which many adsorbates undo, and which wasn't calculated.", "method": "Plane-wave PAW DFT in our DFT code. rev-vdW-DF2 made the structures and vibrations, from starts that learned potentials proposed, and r²SCAN+rVV10, optB88-vdW and RPBE are single points on those structures. optB88-vdW is close kin to rev-vdW-DF2, so their agreement shows little. RPBE has no dispersion, so it binds large fragments too weakly, to the slab and to each other. A star marks what is adsorbed. Energies are electronic, with no zero-point energy unless they say so. PET-MAD ran with D3 dispersion. The slab is Ir80, with its lowest 48 atoms held, in a cell of 1.19 nm² by 22.5 Å, with a dipole correction. Its k-mesh is 2×2 shifted for structures and 3×3 shifted for energies, which are extrapolated from a Gaussian smearing of 0.2 eV. Each energy had a search for lower electronic states. rev-vdW-DF2's also tested for a magnet, and the other methods have spin only where it found one. Each layer is the lowest that was found with every copy whole and touching the slab, and with no atom of the slab over about 1.8 Å from its site. It has to repeat with the cell, so an order that doesn't fit is missed. Copies may not come within bonding distance, of about 1.25 single bonds, except by metal, Si or B atoms, or as bare P. Nothing here tests a layer against breaking up, or against a compound of the film.", "known_errors": ["Against 9 binding energies of H, O and small molecules on Ru, Rh and Ir, derived from measurements, the mean absolute error was 0.33 eV (29% of the mean size) in rev-vdW-DF2, 0.49 (43%) in r²SCAN+rVV10, 0.33 (29%) in optB88-vdW and 0.29 (25%) in RPBE. In rev-vdW-DF2, all of them were too strong. RPBE's error is mostly that of NH₃ and two alkanes, which it binds too weakly or not at all. In rev-vdW-DF2, 7 differences between them of over 0.2 eV (0.61 on average) were 25% off, and 100% had the right sign. So rev-vdW-DF2 missed our pass mark (0.2 eV and 25%, with differences under 50% off and 85% right in sign). Trends between faces are barely tested. No measured case had a halogen, a precursor or a large ligand, or was on Mo or a compound.", "Against the 7 densest layers seen in vacuum on Ru and Rh, the mean absolute error was 0.10 of a layer (17% of the mean size) in rev-vdW-DF2, 0.14 (23%) in r²SCAN+rVV10, 0.10 (17%) in optB88-vdW and 0.08 (14%) in RPBE. Ours end where one more molecule binds by under 30 kT, partly at assumed temperatures, and Cl's and Br's were 56% and 31% too dense in rev-vdW-DF2, though slow sticking may limit the measured ones. Against 2 measured falls of binding with coverage on Ru, the mean absolute error was 0.18 eV (41% of the mean size) in rev-vdW-DF2, 0.15 (34%) in r²SCAN+rVV10, 0.18 (40%) in optB88-vdW and 0.07 (16%) in RPBE. So rev-vdW-DF2 met our pass mark (20% in the layers, and 0.2 eV and 50% in the falls). No measured case was of a large ligand, or on Mo or a compound.", "For 42 random fragments and faces, a search twice as long from another seed differed by 0.010 eV a copy on average over 216 counts (4% of their mean change with coverage), and 0.24 at worst, where no atom of the slab had moved by over 0.8 Å. Where one had, it was 0.037 eV a copy on average over 69 counts (11% of their mean change with coverage), and 0.23 at worst.", "In 54 random cases with no spin in the narrower cells, VASP's r²SCAN+rVV10 gave the changes in a copy's mean energy with coverage within 0.011 eV of this program's on average (2.4% of their mean size), and 0.05 eV at worst."], "search": "At each count the learned potential PET-MAD began 64 to 112 relaxations, of ordered and random arrangements and of changes to the lowest. Another learned potential also ranked the lowest, with short anneals. DFT relaxed up to 4 of each count, and a lower one may exist.", "reaction": "CH4(g) → C* + 2 H2(g)", "how_to_read": "A further copy's energy is the mean for those added since the row before. Structures have z from the clean slab's highest atom. Only the last listed copy vibrates, with everything else still, and it needn't be a typical one.", "clean_face_in_rev-vdW-DF2": {"sides_Å": [[10.91, 0.0], [0.0, 10.91]], "repeats_of_its_smallest_cell": 16, "work_function_eV": 5.81, "highest_atoms_Å": "Ir 1.36 1.36 -1.82; Ir 1.36 4.09 -1.82; Ir 1.36 6.82 -1.82; Ir 1.36 9.55 -1.82; Ir 4.09 1.36 -1.82; Ir 4.09 4.09 -1.82; Ir 4.09 6.82 -1.82; Ir 4.09 9.55 -1.82; Ir 6.82 1.36 -1.82; Ir 6.82 4.09 -1.82; Ir 6.82 6.82 -1.82; Ir 6.82 9.55 -1.82; Ir 9.55 1.36 -1.82; Ir 9.55 4.09 -1.82; Ir 9.55 6.82 -1.82; Ir 9.55 9.55 -1.82; Ir 0.00 0.00 0.00; Ir 0.00 2.73 0.00; Ir 0.00 5.46 0.00; Ir 0.00 8.19 0.00; Ir 2.73 0.00 0.00; Ir 2.73 2.73 0.00; Ir 2.73 5.46 0.00; Ir 2.73 8.19 0.00; Ir 5.46 0.00 0.00; Ir 5.46 2.73 0.00; Ir 5.46 5.46 0.00; Ir 5.46 8.19 0.00; Ir 8.19 0.00 0.00; Ir 8.19 2.73 0.00; Ir 8.18 5.46 0.00; Ir 8.19 8.19 0.00"}, "layers": [{"copies": 1, "per_nm²": 0.8, "each_further_copy_eV": {"rev-vdW-DF2": 0.9, "r²SCAN+rVV10": 0.93, "optB88-vdW": 1.0, "RPBE": 1.21, "range": "0.31 eV, 31% of their mean size (0.10 eV without RPBE)", "signs": "agree"}, "in_rev-vdW-DF2": {"copies_by_their_bonds": {"C to 4 Ir": 1}, "bonds_to_the_slab_Å": {"C–Ir": "2.04 to 2.05"}, "mean_bader_charge_e": -0.57, "work_function_eV": 5.83, "largest_move_of_a_slab_atom_Å": 0.08, "the_last_copy's_wavenumbers_cm-1": "362 475 476", "structure_Å": "C 6.82 6.82 0.69"}}, {"copies": 4, "per_nm²": 3.4, "each_further_copy_eV": {"rev-vdW-DF2": 0.9, "r²SCAN+rVV10": 0.91, "optB88-vdW": 1.01, "RPBE": 1.23, "range": "0.33 eV, 33% of their mean size (0.11 eV without RPBE)", "signs": "agree"}, "mean_of_all_copies_eV": {"rev-vdW-DF2": 0.9, "r²SCAN+rVV10": 0.92, "optB88-vdW": 1.01, "RPBE": 1.22}, "in_rev-vdW-DF2": {"copies_by_their_bonds": {"C to 4 Ir": 4}, "bonds_to_the_slab_Å": {"C–Ir": "2.04 to 2.05"}, "to_the_nearest_other_copy_Å": "5.46", "mean_bader_charge_e": -0.58, "work_function_eV": 5.9, "largest_move_of_a_slab_atom_Å": 0.07, "the_last_copy's_wavenumbers_cm-1": "378 488 488", "structure_Å": "C 6.82 6.82 0.69; C 1.36 1.36 0.70; C 6.82 1.36 0.70; C 1.36 6.82 0.70"}}, {"copies": 6, "per_nm²": 5.0, "each_further_copy_eV": {"rev-vdW-DF2": 1.14, "r²SCAN+rVV10": 1.2, "optB88-vdW": 1.25, "RPBE": 1.45, "range": "0.31 eV, 25% of their mean size (0.11 eV without RPBE)", "signs": "agree"}, "mean_of_all_copies_eV": {"rev-vdW-DF2": 0.98, "r²SCAN+rVV10": 1.01, "optB88-vdW": 1.09, "RPBE": 1.3}, "in_rev-vdW-DF2": {"copies_by_their_bonds": {"C to 4 Ir": 6}, "bonds_to_the_slab_Å": {"C–Ir": "2.02 to 2.07"}, "to_the_nearest_other_copy_Å": "3.91", "mean_bader_charge_e": -0.58, "work_function_eV": 5.82, "largest_move_of_a_slab_atom_Å": 0.14, "the_last_copy's_wavenumbers_cm-1": "393 504 505", "structure_Å": "C 9.48 6.82 0.75; C 9.49 1.36 0.75; C 1.37 4.09 0.79; C 1.37 9.55 0.79; C 4.16 1.36 0.75; C 4.16 6.82 0.75"}}, {"copies": 8, "per_nm²": 6.7, "each_further_copy_eV": {"rev-vdW-DF2": 1.16, "r²SCAN+rVV10": 1.22, "optB88-vdW": 1.28, "RPBE": 1.48, "range": "0.32 eV, 25% of their mean size (0.12 eV without RPBE)", "signs": "agree"}, "mean_of_all_copies_eV": {"rev-vdW-DF2": 1.02, "r²SCAN+rVV10": 1.06, "optB88-vdW": 1.14, "RPBE": 1.34}, "in_rev-vdW-DF2": {"copies_by_their_bonds": {"C to 4 Ir": 8}, "bonds_to_the_slab_Å": {"C–Ir": "2.04"}, "to_the_nearest_other_copy_Å": "3.86", "mean_bader_charge_e": -0.59, "work_function_eV": 5.7, "largest_move_of_a_slab_atom_Å": 0.13, "the_last_copy's_wavenumbers_cm-1": "406 511 513", "structure_Å": "C 6.82 6.82 0.80; C 1.36 1.36 0.80; C 4.09 4.09 0.80; C 9.55 9.55 0.80; C 4.09 9.55 0.80; C 1.36 6.82 0.80; C 9.55 4.09 0.80; C 6.82 1.36 0.80"}}, {"copies": 10, "per_nm²": 8.4, "mean_of_all_copies_eV": {"rev-vdW-DF2": 1.37, "r²SCAN+rVV10": 1.45, "optB88-vdW": 1.45, "RPBE": 1.69}, "in_rev-vdW-DF2": {"copies_by_their_bonds": {"C to 4 Ir": 8, "C to 5 Ir": 2}, "bonds_to_the_slab_Å": {"C–Ir": "1.95 to 2.17"}, "to_the_nearest_other_copy_Å": "3.00 to 3.67", "copies_under_a_slab_atom": 2, "mean_bader_charge_e": -0.56, "work_function_eV": 5.57, "largest_move_of_a_slab_atom_Å": 0.97, "the_last_copy_is_bonded": "C to 5 Ir", "the_last_copy's_wavenumbers_cm-1": "440 620 676", "structure_Å": "C 1.23 3.97 -0.02; C 6.80 6.84 0.82; C 1.38 6.91 0.89; C 6.73 1.35 0.89; C 1.53 1.20 1.11; C 9.54 9.46 0.89; C 4.18 4.11 0.89; C 4.11 9.53 0.81; C 9.38 4.26 1.11; C 9.68 1.50 -0.02"}}, {"copies": 12, "per_nm²": 10.1, "mean_of_all_copies_eV": {"rev-vdW-DF2": 1.49, "r²SCAN+rVV10": 1.58, "optB88-vdW": 1.56, "RPBE": 1.82}, "in_rev-vdW-DF2": {"copies_by_their_bonds": {"C to 4 Ir": 8, "C to 5 Ir": 4}, "bonds_to_the_slab_Å": {"C–Ir": "1.95 to 2.23"}, "to_the_nearest_other_copy_Å": "2.59 to 3.84", "copies_under_a_slab_atom": 4, "mean_bader_charge_e": -0.55, "work_function_eV": 5.32, "largest_move_of_a_slab_atom_Å": 1.14, "the_last_copy_is_bonded": "C to 5 Ir", "the_last_copy's_wavenumbers_cm-1": "301 497 663", "structure_Å": "C 9.75 9.47 1.10; C 3.89 4.18 1.10; C 9.75 4.18 1.10; C 3.89 9.47 1.10; C 1.36 6.82 0.80; C 6.82 1.36 1.84; C 8.19 1.36 -0.36; C 5.45 1.36 -0.36; C 1.36 1.36 0.40; C 6.82 9.87 0.07; C 6.82 3.78 0.07; C 6.82 6.82 0.35"}}, {"copies": 14, "per_nm²": 11.8, "mean_of_all_copies_eV": {"rev-vdW-DF2": 1.74, "r²SCAN+rVV10": 1.84, "optB88-vdW": 1.78, "RPBE": 2.06}, "in_rev-vdW-DF2": {"copies_by_their_bonds": {"C to 4 Ir": 8, "C to 5 Ir": 6}, "bonds_to_the_slab_Å": {"C–Ir": "1.94 to 2.35"}, "to_the_nearest_other_copy_Å": "2.68 to 3.16", "copies_under_a_slab_atom": 6, "mean_bader_charge_e": -0.55, "work_function_eV": 5.29, "largest_move_of_a_slab_atom_Å": 1.26, "the_last_copy_is_bonded": "C to 4 Ir", "the_last_copy's_wavenumbers_cm-1": "346 542 597", "structure_Å": "C 1.22 6.99 1.18; C 1.38 1.29 0.30; C 6.88 1.31 1.98; C 6.92 6.80 0.31; C 9.73 9.50 1.12; C 4.00 3.93 1.64; C 6.72 3.76 0.06; C 8.19 1.37 -0.36; C 1.54 4.23 0.01; C 9.64 4.19 1.13; C 5.47 1.35 -0.33; C 6.82 9.87 0.06; C 3.93 6.49 -0.01; C 3.89 9.53 1.19"}}, {"copies": 16, "per_nm²": 13.4, "mean_of_all_copies_eV": {"rev-vdW-DF2": 1.83, "r²SCAN+rVV10": 1.93, "optB88-vdW": 1.85, "RPBE": 2.14}, "in_rev-vdW-DF2": {"copies_by_their_bonds": {"C to 4 Ir": 11, "C to 5 Ir": 4, "C to 3 Ir": 1}, "bonds_to_the_slab_Å": {"C–Ir": "1.93 to 2.31"}, "to_the_nearest_other_copy_Å": "2.25 to 3.33", "copies_under_a_slab_atom": 8, "mean_bader_charge_e": -0.53, "work_function_eV": 5.36, "largest_move_of_a_slab_atom_Å": 1.38, "the_last_copy_is_bonded": "C to 5 Ir", "the_last_copy's_wavenumbers_cm-1": "358 474 663", "structure_Å": "C 5.41 1.17 -0.36; C 7.00 2.77 -0.25; C 6.89 1.04 1.88; C 1.91 1.23 0.16; C 6.64 6.63 0.38; C 1.28 6.76 2.01; C 4.16 9.38 1.39; C 9.12 4.17 1.13; C 8.18 9.48 -0.39; C 9.41 1.17 0.20; C 9.15 9.08 2.27; C 2.63 6.77 -0.37; C 4.14 4.05 1.39; C 1.25 4.24 0.18; C 10.10 6.84 0.00; C 1.11 9.14 0.16"}}, {"copies": 18, "per_nm²": 15.1, "mean_of_all_copies_eV": {"rev-vdW-DF2": 1.91, "r²SCAN+rVV10": 2.02, "optB88-vdW": 1.94, "RPBE": 2.24}, "in_rev-vdW-DF2": {"copies_by_their_bonds": {"C to 4 Ir": 7, "C to 3 Ir": 6, "C to 5 Ir": 5}, "bonds_to_the_slab_Å": {"C–Ir": "1.89 to 2.24"}, "to_the_nearest_other_copy_Å": "2.24 to 3.27", "copies_under_a_slab_atom": 8, "mean_bader_charge_e": -0.5, "work_function_eV": 5.46, "largest_move_of_a_slab_atom_Å": 1.58, "the_last_copy_is_bonded": "C to 5 Ir", "the_last_copy's_wavenumbers_cm-1": "357 587 726", "structure_Å": "C 0.01 4.32 -0.30; C 10.90 9.73 -0.34; C 9.65 1.32 1.40; C 5.38 1.23 -0.33; C 2.60 9.27 1.30; C 3.81 3.68 1.64; C 8.19 0.06 -0.74; C 2.72 5.52 -0.89; C 9.15 4.42 1.73; C 5.49 9.50 -0.31; C 8.30 9.00 1.92; C 6.97 2.80 -0.28; C 1.40 6.35 2.14; C 10.75 6.90 -0.22; C 6.68 1.19 1.92; C 4.39 6.51 1.25; C 6.87 6.61 0.20; C 1.49 1.40 0.24"}}, {"copies": 19, "per_nm²": 15.9, "mean_of_all_copies_eV": {"rev-vdW-DF2": 2.07, "r²SCAN+rVV10": 2.19, "optB88-vdW": 2.09, "RPBE": 2.39}, "in_rev-vdW-DF2": {"copies_by_their_bonds": {"C to 4 Ir": 6, "C to 5 Ir": 6, "C to 3 Ir": 6, "C to 1 Ir": 1}, "bonds_to_the_slab_Å": {"C–Ir": "1.70 to 2.44"}, "to_the_nearest_other_copy_Å": "2.64 to 3.13", "copies_under_a_slab_atom": 8, "mean_bader_charge_e": -0.48, "work_function_eV": 5.61, "largest_move_of_a_slab_atom_Å": 1.64, "the_last_copy_is_bonded": "C to 3 Ir", "the_last_copy's_wavenumbers_cm-1": "426 594 737", "structure_Å": "C 4.37 1.29 -0.04; C 0.70 4.09 0.32; C 2.73 5.46 -0.89; C 1.08 0.99 0.21; C 6.30 1.65 2.00; C 6.63 2.86 -0.32; C 6.85 6.85 0.13; C 1.37 6.55 2.09; C 0.35 10.67 2.70; C 9.01 4.68 1.74; C 2.61 9.37 1.20; C 9.11 2.03 1.19; C 5.50 9.66 -0.24; C 10.85 6.75 -0.37; C 8.15 0.17 -0.76; C 10.97 9.40 -0.25; C 8.44 9.52 1.56; C 3.38 3.70 1.93; C 4.33 6.60 1.24"}}], "denser_layers": "With 20 copies PET-MAD's relaxations left no such layer: two copies came within bonding distance (22 starts); one of the slab's atoms left its site (10 starts). DFT didn't try that count. Beyond 18 in the cell further copies bind over 3.5 eV more weakly than a lone one in rev-vdW-DF2, so those rows are forced packings. A real layer may saturate well before that, or take up more by rebuilding the face further.", "unevenness": "In rev-vdW-DF2 these counts lie above patches of a thinner and a denser layer: 10 (0.68 eV a cell), 14 (0.88 eV a cell), 16 (0.33 eV a cell). Either the copies gather into islands, or the denser layer rebuilds the face, or the cell or the search missed a lower arrangement.", "whether_the_methods_agree_on_further_copies": {"margin_eV": 0.05, "on_each_member's_sign": {"agree": 4, "disagree": 0}, "on_each_pair's_order": {"agree": 4, "disagree": 0, "too_close_to_tell": 2}}, "doubts": ["Some of these results are doubtful; see the notes after them."], "notes_on_the_results": {"doubts": ["With 10, 12, 14, 16, 18, 19 in the cell, atoms of the slab move by up to 1.6 Å, which the listed structures don't show. So those energies include a lifting of atoms or a rebuilding of the face, which wasn't searched for itself. They can lie several eV a cell above the lowest, so no further copy's energy is listed between such a row and the next."]}, "run_times": ["a search for a fragment's layers with the learned potential PET-MAD (102 atoms): 3,909 s on 16 vCPUs (AMD EPYC).", "anneals by molecular dynamics, and relaxations with a learned potential, and not DFT, 10 runs (81 to 99 atoms): 82 to 144 s each on one shared H100.", "relaxations with a learned potential, and not DFT, 10 runs (81 to 99 atoms): 1 to 3 s each on one shared H100.", "rev-vdW-DF2 relaxation of a slab in our DFT code, 38 runs (80 to 99 atoms): 56 to 427 s each on 16 vCPUs (AMD EPYC, Intel Xeon).", "rev-vdW-DF2 single point on a slab in our DFT code, with a search for lower electronic states, 12 runs (80 to 99 atoms): 42 to 734 s each on 16 vCPUs (AMD EPYC, Intel Xeon).", "r²SCAN+rVV10 single point on a slab in our DFT code, with a search for lower electronic states, 11 runs (80 to 99 atoms): 165 to 1,133 s each on 16 vCPUs (AMD EPYC, Intel Xeon).", "optB88-vdW single point on a slab in our DFT code, with a search for lower electronic states, 11 runs (80 to 99 atoms): 55 to 246 s each on 16 vCPUs (AMD EPYC, Intel Xeon).", "RPBE single point on a slab in our DFT code, with a search for lower electronic states, 11 runs (80 to 99 atoms): 47 to 212 s each on 16 vCPUs (AMD EPYC, Intel Xeon).", "rev-vdW-DF2 force constants of an adsorbate by finite differences in our DFT code, 10 runs (81 to 99 atoms): 99 to 480 s each on 16 vCPUs (AMD EPYC, Intel Xeon)."]}